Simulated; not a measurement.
{"property": "formation energy and charge levels of a defect in a 2D semiconductor or insulator", "host": "monolayer MoS₂ (2H)", "formula": "MoS2", "defect": "Nb on a site of Mo beside Cl on a site of S", "symbol": "Nb_Mo–Cl_S", "series": ["Atoms on a site of Mo, beside Cl on a site of S, in monolayer MoS₂, with what is put in changing", "Monolayers with Nb on the site of a cation beside Cl on the site of an anion, with the host changing"], "method": "Plane-wave PAW DFT in our DFT code, on a free-standing monolayer that repeats only in its plane, with no symmetry and no vibrations. r²SCAN+rVV10 made 64 rough relaxations in a cell of 48 sites at one k-point, from different sites, remade bonds, random moves and net spins, and from the lowest neutral shapes among 120 relaxations in the learned potential PET-MAD and in another. r²SCAN+rVV10 relaxed the lowest few at each charge in the main cell of 108 sites at Γ, and HSE06, which has no dispersion here, relaxed the lowest few of those, and each charge's shape at the next. r²SCAN+rVV10 also tried HSE06's lowest. rev-vdW-DF2 relaxed only r²SCAN+rVV10's lowest, or failing that HSE06's. Each of these three functionals has its own lattice, which is held. Forces were brought under 0.025 eV/Å. The charges from −2 to +2 were tried. The screened hybrid is a single point on HSE06's structure. It is r²SCAN with a share of exact exchange that follows the sheet's calculated screening, from 6% at short range to 100% at long range. Spin–orbit coupling is only in the values that name it, which are single points with any moment along the normal. Each listed charge's lowest state in the main cell was tested by our DFT code's search for lower electronic states. A charged cell is corrected to a lone defect by our own form of the dielectric-slab correction (after Komsa and others, Phys. Rev. X 4, 031044), with r²SCAN+rVV10's static polarisabilities and the far atoms' potentials.", "lab_check_and_known_error": "This kind missed its lab check for levels, sites and ionisation energies, and passed it for the type of doping. The levels were measured by tunnelling in Mo and W dichalcogenides on substrates, while these sheets are free, and are themselves uncertain by 0.1 to 0.35 eV. With spin–orbit shifts added, HSE06's one-electron levels missed 21 measured depths by 0.30 eV on average (14% of the gap, against a mark of 10%), mostly by being shallower, and ordered 87% of clearly different pairs rightly. Its charge transition levels missed 12 by 0.29 eV (15%), the screened hybrid's by 0.27 (14%), and both ordered only 55% rightly. HSE06 had the measured type of doping in 24 of 26 cases, and the site, shape or spin in 10 of 14, some of them measured on thicker crystals, and two hosts' ionisation energies missed by 3% on average. Before doubtful measurements were set aside those were 25 of 29, 10 of 15 and, for three hosts, 6%. No formation energy was checked against a measurement. In r²SCAN+rVV10, and mostly in Mo and W dichalcogenides, a cell about twice as large moved formation energies and levels by 0.02 eV on average (under 1% of the mean energy or gap), though a shallow carrier's can move by 0.2. In that functional VASP repeated 49 formation energies to 0.02 eV on average (0.7% of their mean size), and 99 levels to under 0.01 eV (0.3% of the gap). In 59 cases from across this kind, a search with three times the starts found an HSE06 state that was over 0.1 eV lower (4% of a typical gap) at 10 of 195 charges, by up to 0.85 eV, though at none in a Mo or W dichalcogenide.", "definitions": "A defect counts as named while its guests stay near their sites and no other atom leaves its own by most of a bond. Other defects of the same atoms, such as swaps, weren't searched in full. Charge transition levels are thermodynamic, between the lowest shapes and spins found at each charge, and include the weakly screened energy of charging a sheet in vacuum. Of the band gaps, only the screened hybrid's and G₀W₀'s have that energy too, so a level just beyond another method's edge (a negative depth) can be inside a free sheet's gap. The screened hybrid's depths can be a few tenths of an eV too large, as its gap is mostly wider than G₀W₀'s and lacks spin–orbit coupling. A substrate or a dielectric would narrow the gap, and make donors and acceptors shallower. A carrier spreads over the cell if its mean weight on the outer half of the atoms is over 60% of that on all. A charge that is only such a carrier isn't counted, and a method that doesn't hold a charge has no value for its levels. A defect that is positive at mid-gap acts as a donor, and one that is negative as an acceptor, while a neutral one may still be a deep trap. There two charges are given where a level lies within 0.1 eV, and a neutral defect's spread carrier counts as given up. The screening length is 2π times the in-plane polarisability. One-electron levels are Kohn–Sham eigenvalues above that method's valence band, aligned by the far atoms with no charge correction. They're among the ten bands on either side of the last filled one, less those that spread over the cell. Without spin or spin–orbit coupling each holds two electrons. HSE06's solid reservoirs have r²SCAN+rVV10's cells, which are scaled to its own minimum unless they hold layers, chains or molecules. In a limit that is rich in one of the host's elements, the monolayer sets the other's, and no further compound is considered. A method in which the monolayer is unstable against its elements has no such limits. Heights count from the bent sheet, and nearest atoms are in Å from the defect's middle, with z along the normal. Moments are Hirshfeld's. A small v is a vacancy.", "notes": ["At the charge +2, HSE06 didn't hold a further hole at the defect.", "In HSE06 the level to the charge -2 lies well inside the conduction band, and isn't listed.", "In the screened hybrid the charge +1 is stable over less than 0.15 eV, which is within the method's error."], "host_values": {"lattice_constants_Å": {"HSE06": [3.15], "r²SCAN+rVV10": [3.172], "rev-vdW-DF2": [3.17]}, "bonds_in_HSE06_Å": {"Mo–S": [2.39]}, "band_gap_eV": {"HSE06": 2.22, "screened hybrid": 2.75, "r²SCAN+rVV10": 1.77, "rev-vdW-DF2": 1.73, "r²SCAN+rVV10 with spin–orbit coupling": 1.73, "G₀W₀ from r²SCAN, on HSE06's structure": 2.49}, "valence_band_from_the_vacuum_eV": {"HSE06": -6.38, "screened hybrid": -6.66, "r²SCAN+rVV10": -6.16, "rev-vdW-DF2": -6.16, "r²SCAN+rVV10 with spin–orbit coupling": -6.12}, "static_screening_length_in_r²SCAN+rVV10_Å": 42.2, "formation_energy_eV_per_formula_unit": {"HSE06": -2.92, "r²SCAN+rVV10": -2.78, "rev-vdW-DF2": -2.68}}, "formation_energy_when_neutral_eV": {"from bcc Nb, Cl₂ gas, bcc Mo and α-S": {"HSE06": -0.9, "r²SCAN+rVV10": -1.13, "rev-vdW-DF2": -0.88}, "on the two limits": "They are lower bounds, since a guest's own compounds with the host's elements may form first, which can raise them by several eV.", "Mo-rich, with Nb from bcc Nb and Cl from Cl₂ gas": {"HSE06": -2.36, "r²SCAN+rVV10": -2.52, "rev-vdW-DF2": -2.22}, "S-rich, with Nb from bcc Nb and Cl from Cl₂ gas": {"HSE06": -3.82, "r²SCAN+rVV10": -3.91, "rev-vdW-DF2": -3.55}}, "energy_to_part_it_into_its_two_neutral_defects_eV": {"HSE06": 1.89, "r²SCAN+rVV10": 1.75, "rev-vdW-DF2": 1.8}, "charge_with_the_Fermi_level_at_mid_gap": {"HSE06": "0", "screened hybrid": "0", "r²SCAN+rVV10": "0", "rev-vdW-DF2": "0"}, "charges_stable_within_the_gap": {"HSE06": [0], "screened hybrid": [1, 0, -1]}, "charge_transition_levels": [{"transition": "(+1/0)", "from_the_vacuum_eV": {"HSE06": -6.59, "screened hybrid": -6.56}, "above_the_valence_band_eV": {"HSE06": -0.21, "screened hybrid": 0.1}, "below_the_conduction_band_eV": {"HSE06": 2.43, "screened hybrid": 2.65}}, {"transition": "(0/-1)", "from_the_vacuum_eV": {"HSE06": -4.07, "screened hybrid": -4.07, "r²SCAN+rVV10": -4.13, "rev-vdW-DF2": -4.14, "r²SCAN+rVV10 with spin–orbit coupling": -4.13}, "above_the_valence_band_eV": {"HSE06": 2.31, "screened hybrid": 2.59, "r²SCAN+rVV10": 2.03, "rev-vdW-DF2": 2.02, "r²SCAN+rVV10 with spin–orbit coupling": 1.99}, "below_the_conduction_band_eV": {"HSE06": -0.08, "screened hybrid": 0.17, "r²SCAN+rVV10": -0.26, "rev-vdW-DF2": -0.29, "r²SCAN+rVV10 with spin–orbit coupling": -0.26}}], "agreement_of_the_methods": "HSE06, r²SCAN+rVV10 and rev-vdW-DF2 agree on the sign of the formation energy from the elements, and span 0.25 eV, or 22% of the largest. HSE06, screened hybrid, r²SCAN+rVV10 and rev-vdW-DF2 agree on its charge at mid-gap. From the vacuum, the 2 functionals' (+1/0) levels span 0.03 eV, or 1% of HSE06's gap. From the vacuum, the 4 functionals' (0/-1) levels span 0.07 eV, or 3% of HSE06's gap.", "states": [{"charge": 1, "method": "HSE06", "net_spin_μB": 1, "structure": "One Nb lies on a site of Mo, with 5 S at 2.41 and 2.44 (×4) Å, 1 Cl at 2.49 Å and 6 Mo at 3.17 (×4) and 3.22 (×2) Å. One Cl lies 0.11 Å outwards and 0.05 Å sideways from a site of S, with 2 Mo at 2.46 Å and 1 Nb at 2.49 Å. The two sites are 2.39 Å apart. The Nb and the Cl are 2.49 Å apart.", "largest_moments_μB": ["Mo 0.24", "Mo 0.24", "Nb 0.14"], "Bader_charges_e": ["Nb +1.73", "Cl -0.54"], "one_electron_levels_in_the_gap_eV": {"HSE06": ["0.35: down, empty, 55% on Mo, 33% on S, 12% on Nb"]}, "charge_correction_eV": 0.75, "nearest_atoms": ["Nb 0.00 -0.93 0.02", "Cl 0.00 0.93 1.67", "Mo -1.61 1.81 0.04", "Mo 1.61 1.81 0.04", "S 0.00 0.94 -1.51", "S -1.60 -1.87 -1.54", "S 1.60 -1.87 -1.54", "S 1.62 -1.88 1.56", "S -1.62 -1.88 1.56", "S -1.59 3.64 1.57", "S 1.59 3.64 1.57", "Mo 3.17 -0.93 0.01", "Mo -3.17 -0.93 0.01", "S 3.18 0.88 1.56", "S -3.18 0.88 1.56", "Mo 1.62 -3.71 0.01", "Mo -1.62 -3.71 0.01"]}, {"charge": 0, "method": "HSE06", "net_spin_μB": 0, "structure": "One Nb lies on a site of Mo, with 5 S at 2.42 Å, 1 Cl at 2.49 Å and 6 Mo at 3.15 (×2), 3.17 (×2) and 3.21 (×2) Å. One Cl lies 0.09 Å outwards from a site of S, with 2 Mo at 2.46 Å and 1 Nb at 2.49 Å. The two sites are 2.39 Å apart. The Nb and the Cl are 2.49 Å apart.", "Bader_charges_e": ["Nb +1.70", "Cl -0.54"], "one_electron_levels_in_the_gap_eV": {"HSE06": [], "r²SCAN+rVV10 with spin–orbit coupling": []}, "nearest_atoms": ["Nb 0.00 -0.94 0.02", "Cl 0.00 0.94 1.66", "S 0.00 0.94 -1.51", "Mo -1.60 1.84 0.03", "Mo 1.60 1.84 0.03", "S 1.60 -1.84 -1.56", "S -1.60 -1.84 -1.56", "S 1.62 -1.85 1.58", "S -1.62 -1.85 1.58", "Mo 1.59 -3.66 0.01", "Mo -1.59 -3.66 0.01", "S 1.59 3.66 1.57", "S -1.59 3.66 1.57", "Mo -3.17 -0.91 0.01", "Mo 3.17 -0.91 0.01", "S -3.18 0.91 1.56", "S 3.18 0.91 1.56"]}, {"charge": -1, "method": "HSE06", "net_spin_μB": 1, "structure": "One Nb lies on a site of Mo, with 5 S at 2.43 Å, 1 Cl at 2.51 Å and 6 Mo at 3.16 (×2), 3.18 (×2) and 3.22 (×2) Å. One Cl lies 0.14 Å outwards and 0.05 Å sideways from a site of S, with 1 Nb at 2.51 Å and 2 Mo at 2.54 Å. The two sites are 2.39 Å apart. The Nb and the Cl are 2.51 Å apart.", "largest_moments_μB": ["Mo 0.49", "Mo 0.49", "Mo -0.17", "Cl 0.06"], "Bader_charges_e": ["Nb +1.71", "Cl -0.58"], "one_electron_levels_in_the_gap_eV": {"HSE06": ["0.02: up, filled, 53% on Mo, 39% on S, 8% on Nb", "1.48: up, filled, 66% on Mo, 26% on S, 6% on Cl", "0.06: down, filled, 55% on Mo, 36% on S, 8% on Nb", "0.17: down, filled, 66% on Mo, 30% on S"], "r²SCAN+rVV10 with spin–orbit coupling": ["0.02: filled", "0.06: filled", "0.10: filled", "1.54: filled"]}, "charge_correction_eV": 0.75, "nearest_atoms": ["Nb 0.00 -0.94 0.04", "Cl 0.00 0.94 1.70", "S 0.00 0.96 -1.49", "S 1.59 -1.84 -1.54", "S -1.59 -1.84 -1.54", "S 1.62 -1.86 1.59", "S -1.62 -1.86 1.59", "Mo 1.68 1.81 0.01", "Mo -1.68 1.81 0.01", "S 1.60 3.65 1.55", "S -1.60 3.64 1.55", "Mo 1.59 -3.67 0.01", "Mo -1.59 -3.67 0.01", "Mo -3.18 -0.92 0.02", "Mo 3.18 -0.92 0.02", "S -3.20 0.88 1.58", "S 3.20 0.88 1.58"], "next_states_found": [{"higher_by_eV": {"HSE06": 0.0}, "net_spin_μB": 1, "structure": "One Nb lies 0.05 Å along the normal from a site of Mo, with 5 S at 2.43 Å, 1 Cl at 2.52 Å and 6 Mo at 3.17 (×4), 3.19 and 3.24 Å. One Cl lies 0.26 Å outwards and 0.15 Å sideways from a site of S, with 2 Mo at 2.48 and 2.81 Å and 1 Nb at 2.52 Å. The two sites are 2.39 Å apart. The Nb and the Cl are 2.51 Å apart."}]}], "run_times": ["r²SCAN+rVV10 single point in our DFT code (48 atoms): 16 s on 4 vCPUs (AMD EPYC).", "r²SCAN+rVV10 rough relaxations of the search, up to eight in turn, in our DFT code, 17 runs (48 atoms): 42 to 912 s each on 4 vCPUs (AMD EPYC 9755).", "relaxations with a learned potential, and not DFT (48 atoms): 2 s on one shared H100.", "relaxations with the learned potential PET-MAD, and not DFT (48 atoms): 80 s on 16 vCPUs (Intel Xeon).", "r²SCAN+rVV10 single point in our DFT code, 5 runs (108 atoms): 25 to 85 s each on 16 vCPUs (AMD EPYC, Intel Xeon 6975P-C).", "r²SCAN+rVV10 relaxation in our DFT code, 9 runs (108 atoms): 61 to 571 s each on 16 vCPUs (AMD EPYC 9755, Intel Xeon 6975P-C, Intel Xeon Platinum 8259CL, Intel Xeon Platinum 8488C).", "HSE06 single point in our DFT code (108 atoms): 13 s on one H200.", "HSE06 relaxation in our DFT code, 9 runs (108 atoms): 12 to 44 s each on one H100.", "HSE06 search for a lower electronic state in our DFT code, 6 runs (108 atoms): 32 to 82 s each on one H100.", "screened hybrid single point in our DFT code (108 atoms): 22 s on one H200.", "screened hybrid single point with a search for a lower electronic state in our DFT code, 4 runs (108 atoms): 28 to 82 s each on one H100.", "rev-vdW-DF2 single point in our DFT code (108 atoms): 21 s on 16 vCPUs (AMD EPYC).", "rev-vdW-DF2 relaxation with a search for a lower electronic state in our DFT code, 4 runs (108 atoms): 64 to 487 s each on 16 vCPUs (Intel Xeon 6975P-C).", "r²SCAN+rVV10 search for a lower electronic state in our DFT code, 4 runs (108 atoms): 292 to 818 s each on 16 vCPUs (AMD EPYC 9755, Intel Xeon 6975P-C).", "r²SCAN+rVV10 spin–orbit single point in our DFT code (108 atoms): 10 s on one H200.", "r²SCAN+rVV10 spin–orbit single point with a search for a lower electronic state in our DFT code, 3 runs (108 atoms): 17 to 33 s each on one H100."]}